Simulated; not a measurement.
{"formula": "(H3O)HSO4", "space_group": "P2_12_12_1", "property": "orbital make-up of the electronic states", "method": {"name": "r²SCAN+rVV10, with Löwdin's projections of the states", "program": "our DFT code", "known_error": "In our tests on 61 crystals, our DFT code and VASP agreed within 0.05 eV on a centre and 1 point on a share nine times in ten, but another choice of orbitals often changes a share by 10 to 60% of itself, and typically moves a centre by 0.1 eV, or by 0.3 for an early metal's d and 0.7 for a metal's p."}, "notes": ["Our DFT code projects the states on free atoms' orbitals, made orthogonal by Löwdin's method, and our own script averages over energy, so counts and shares are approximate.", "A shell's centre is the mean energy of the middle 80% of its filled states, over all its element's atoms, and its marks are the means around their 10% and 90% points. Its count includes its share of the bonds, so a formally empty shell has one too.", "What a shell has below the lowest energy that is counted, as in the 2s bands of N, O and F, is left out, so its count can be short.", "Energies are from the valence-band top, and states are counted down to −12 eV. A shell may have gaps between its marks, so its centre is a mean and needn't be a level. Weight in a distant band can pull a mark far out, and the centre too.", "The shares of the highest filled and the lowest empty state are means over any states that are degenerate with them. Those within 0.3 eV can differ, since a flatter band nearby can outweigh that state.", "The remaining notes are on the crystal's structure and ground state.", "In a crystal of molecules, the gap in r²SCAN+rVV10 was typically 35 to 45% narrower than by G₀W₀ in our tests."], "caution": "Some of these results are doubtful; see the notes after them.", "values": {"filled_shells": {"H 1s": {"electrons_per_atom": 0.4, "centre_eV": -8.07, "lower_mark_eV": -9.8, "upper_mark_eV": -4.9}, "S 3p": {"electrons_per_atom": 1.3, "centre_eV": -5.99, "lower_mark_eV": -8.6, "upper_mark_eV": -3.3}, "O 2p": {"electrons_per_atom": 4.9, "centre_eV": -3.27, "lower_mark_eV": -8.1, "upper_mark_eV": -0.3}}, "shares_within_0.3_eV_of_the_valence_band_top_percent": {"O 2p": 99, "the rest": 1}, "shares_within_0.3_eV_of_the_conduction_band_bottom_percent": {"H 1s": 46, "O 2p": 7, "the rest": 47}, "shares_of_the_highest_filled_state_percent": {"O 2p": 99, "the rest": 1}, "shares_of_the_lowest_empty_state_percent": {"H 1s": 47, "O 2p": 6, "the rest": 47}}, "structure": {"cell": {"a": 6.904, "b": 6.402, "c": 7.901}, "sites": [["H", "4a", 0.1222, 0.0453, 0.4722], ["H", "4a", 0.138, 0.6497, 0.6819], ["H", "4a", 0.152, -0.0048, 0.0366], ["H", "4a", 0.1964, 0.1324, 0.6626], ["S", "4a", 0.1755, 0.5504, 0.3146], ["O", "4a", 0.0415, 0.5549, 0.174], ["O", "4a", 0.08, 0.52, 0.4784], ["O", "4a", 0.2083, 0.0199, 0.5708], ["O", "4a", 0.1933, 0.2697, 0.816], ["O", "4a", 0.1939, 0.6495, 0.7968]], "relaxed_in": "r²SCAN+rVV10", "starting_structure": "a calculated one from the Materials Project"}, "ground_state": {"method": "r²SCAN+rVV10", "program": "our DFT code", "energy_above_hull_meV_per_atom": 0, "magnetic_order": "none"}, "notes_on_the_results": {"notes": ["The rest of the states lies in shells that aren't named, such as most elements' outer s, or in no orbital, as between the atoms. At the conduction-band bottom it is so large that the named shells are a poor description."]}, "run_times": {"this_property": ["Our DFT code, r²SCAN+rVV10 single point with density of states (40 atoms, 4×4×4 k-mesh, 504-point k-mesh for the density of states): 71 s on 16 vCPUs (AMD EPYC)."]}}